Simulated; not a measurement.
{"property": "hyperfine couplings of a paramagnetic defect, as ESR and ENDOR would see them", "host": "α-quartz SiO₂", "formula": "SiO2", "defect": "C on a site of O next to an interstitial H", "symbol": "C_O–H_i", "charge": 0, "spin_S": "1/2", "method": "Every coupling is calculated by DFT, and not measured, in the plane-wave PAW program VASP 6.6.1 (a patched build), with the tensors as in Szász, Hornos, Marsman and Gali (Phys. Rev. B 88, 075202). Each is under its method's name: the screened hybrid HSE06; DD-PBE0, an unscreened hybrid with a share of 1/ε∞ = 0.417 of exact exchange (with ε∞ from r²SCAN in our DFT code); the meta-GGA r²SCAN; or the GGA PBEsol. With less exact exchange a trapped carrier tends to spread further. The cell has 144 sites, on r²SCAN's lattice from our DFT code, with the Γ point alone, a cutoff of 400 eV and the PAW files C, H, O and Si_GW. The starting structure and the spin came from an earlier search over sites, shapes and spins, in r²SCAN and HSE06 in our DFT code. HSE06 relaxed it at that spin, aiming at forces under 0.05 eV/Å. Each method was then made self-consistent at that one structure and spin, from HSE06's orbitals. The contact term includes VASP's perturbative term for the core's polarisation at C and O, which VASP finds with a GGA's potential in every method. It leaves out the frozen core's polarisation at Si. The calculation is scalar-relativistic, with no spin–orbit coupling, and so has no g shift and no orbital term. It has no vibrations either. Nuclear spins, moments and abundances are from EasySpin's table, after Stone (IAEA INDC(NDS)-0658 and 0650).", "lab_check": "For nuclei other than transition-metal guests' own, the method passed its check against 73 measured couplings of 45 centres: HSE06's median error in a coupling's size was 7%, with 65 within 30%. DD-PBE0's was 7%, r²SCAN's 10% and PBEsol's 19%. HSE06's median error in 16 measured quadrupole couplings' sizes was 8%, and 58 of 71 centres had the point group of their source's model. Signs weren't checked, and many of the measured values were read from abstracts or from others' tables. Another 8 measured centres have no finished calculation.", "known_error": "In tests in HSE06 on a few centres, the largest coupling of the atom with the most spin changed by up to 7% in a cell twice as large (5 centres, in SiC, AlN, Si₃N₄ and HfO₂), by up to 3% with a higher cutoff and finer grids (9 centres), and by under 1% when relaxed further (10). In the first two of those tests, weaker couplings changed by up to 11% and 6%. All of those were at the Γ point. For five more centres in smaller cells of InGaZnO₄, In₂O₃ and ZnO, three of them at a mean-value point, the higher cutoff and finer grids changed none by over 4%. In narrower gaps the spin reaches further, and the errors are larger: for Se⁺ in Si, in PBEsol, 512 sites on a mesh changed the nearest Si's coupling by about 20%, and a weaker one by over a factor of two. Each PAW file was tested on a few small radicals or free ions, against all-electron X2C in PySCF in the same functional, with the coupling's operator by our own code. Each isotope below has VASP's error in a for the worst test with s-like spin, and for the worst with pure p or d spin, whose a comes from polarisation alone, where there was such a test. Those errors are percentages of the all-electron HSE06 value, and a positive one lies on the side away from zero. With p or d spin, much of r²SCAN's and PBEsol's difference from HSE06 in a is this error in the core's treatment, so b and the atoms' spins compare the functionals more fairly. The field gradients weren't tested in that way. Quadrupole couplings of B, Zn, Ga, Ge and In may be somewhat off. Searching 61 defects again, with three times the random moves, found a lower state at 7 of their 183 stable charges (4%).", "definitions": "Couplings are for H = S·A·I, with the state's whole spin S, and include the sign of the isotope's magnetic moment. The isotropic part a is the contact term. The axial part b is half of the dipolar principal value of largest size, so an axial tensor has a + 2b along its axis and a − b across it. At g = 2, 28.0 MHz splits a line by 1 mT. Vzz is the electric field gradient's principal value of largest size, and η is |Vxx − Vyy|/|Vzz|. In the methods other than HSE06, b and Vzz are from the principal values whose axes lie nearest to HSE06's. An atom's spin is the net spin, in electrons, of all the space that is nearer to it than to any other atom, so a vacancy's is shared among its neighbours. The parts by angular momentum are those within its PAW sphere, which misses much of a diffuse orbital and can take in some of a neighbour's. Places are in Å from the defect's middle. They and the axes are in the Cartesian frame of the primitive cell below. A small v is a vacancy.", "structure_in_HSE06": {"in_words": "One C lies on a 2-fold site of O, with 1 H at 1.08 Å and 2 Si at 1.80 Å. One H lies between the sites, with 1 C at 1.08 Å, 4 O at 2.39 to 2.80 Å and 3 Si at 2.44 to 2.82 Å. Those two atoms are 1.08 Å apart.", "atoms_as_element_x_y_z_spin": ["C -0.15 -0.50 0.13 0.78", "H 0.15 0.50 -0.13 0.07", "Si -1.74 -0.98 -0.56 0.02", "Si 0.92 -1.28 1.36 0.02"]}, "spin_on_all_atoms_by_element": {"HSE06": {"C": 0.78, "H": 0.07, "O": 0.11, "Si": 0.04}, "DD-PBE0": {"C": 0.8, "H": 0.07, "O": 0.1, "Si": 0.04}, "r²SCAN": {"C": 0.78, "H": 0.06, "O": 0.12, "Si": 0.03}, "PBEsol": {"C": 0.75, "H": 0.07, "O": 0.14, "Si": 0.05}}, "isotopes": {"¹³C": {"I": "1/2", "γ/2π_MHz/T": 10.708, "natural_abundance_percent": 1.07, "tests_on_radicals": {"with s-like spin": {"all_electron_a_in_HSE06_MHz": 288, "VASP's_error_percent": {"HSE06": 1, "r²SCAN": 9, "PBEsol": 5}}, "with pure p spin": {"all_electron_a_in_HSE06_MHz": 83.2, "VASP's_error_percent": {"HSE06": 5, "r²SCAN": 40, "PBEsol": 19}}, "VASP's_error_in_b_in_HSE06_percent": 3}}, "¹H": {"I": "1/2", "γ/2π_MHz/T": 42.577, "natural_abundance_percent": 99.9885, "tests_on_radicals": {"with s-like spin": {"all_electron_a_in_HSE06_MHz": 1440, "VASP's_error_percent": {"HSE06": 0, "r²SCAN": 1, "PBEsol": 0}}}}, "²⁹Si": {"I": "1/2", "γ/2π_MHz/T": -8.465, "natural_abundance_percent": 4.6832, "tests_on_radicals": {"with s-like spin": {"all_electron_a_in_HSE06_MHz": -416, "VASP's_error_percent": {"HSE06": 1, "r²SCAN": -5, "PBEsol": 2}}, "with pure p spin": {"all_electron_a_in_HSE06_MHz": -145, "VASP's_error_percent": {"HSE06": 3, "r²SCAN": -15, "PBEsol": 8}}, "VASP's_error_in_b_in_HSE06_percent": -1}}, "¹⁷O": {"I": "5/2", "γ/2π_MHz/T": -5.774, "Q_barn": -0.0256, "natural_abundance_percent": 0.038, "tests_on_radicals": {"with s-like spin": {"all_electron_a_in_HSE06_MHz": -275, "VASP's_error_percent": {"HSE06": 3, "r²SCAN": 15, "PBEsol": 6}}, "with pure p spin": {"all_electron_a_in_HSE06_MHz": -58.8, "VASP's_error_percent": {"HSE06": 5, "r²SCAN": 69, "PBEsol": 19}}, "VASP's_error_in_b_in_HSE06_percent": 2}}}, "about_the_shells": "No symmetry was imposed on the runs. The approximate point group has those of the crystal's operations that keep the nearby atoms within 0.07 Å (0.2 Å in a flexible network, if its bonds match), and the main spins and their couplings within 15%, in HSE06 or on a mesh if one was run. Spins and tensors are averaged over it, since the supercell and its k-point often have less symmetry than the defect. Where they split like nuclei by more than that, the group found is too low. A shell is the nuclei of one element that lie about as far from the defect's middle and whose principal values match within about 5% of the largest, by symmetry or by chance. Its values are their mean, and its place, neighbours and axis are those of one of them. Only the defect's own atoms, those with the most spin and the most strongly coupled are given, and none that lies nearly as close to the defect's image in the next cell. The values are for one frozen structure, whose spin can be gathered on fewer atoms than ESR finds. A real centre that hops or tunnels between like distortions shows their average, and one on another of the host's sites may differ.", "approximate_point_group": "C1", "shells": [{"nucleus": "¹³C", "count": 1, "role": "the defect's own and the one with the most spin in HSE06", "place_Å": "-0.15 -0.50 0.13", "neighbours": "1 H at 1.08 Å and 2 Si at 1.80 Å", "spin_on_each_atom": {"HSE06": 0.784, "DD-PBE0": 0.796, "r²SCAN": 0.783, "PBEsol": 0.748}, "spin_in_its_sphere_in_HSE06": {"s": 0.023, "p": 0.402}, "isotropic_a_MHz": {"HSE06": 65.1, "DD-PBE0": 73.2, "r²SCAN": 117, "PBEsol": 50.8}, "core's_part_of_a_in_HSE06_MHz": -82.6, "axial_b_MHz": {"HSE06": 72.3, "DD-PBE0": 72.4, "r²SCAN": 73.5, "PBEsol": 69.1}, "principal_values_in_HSE06_MHz": [210, -7.24, -7.1], "axis_of_b_in_HSE06": "-0.51 0.39 0.77"}, {"nucleus": "¹H", "count": 1, "role": "the defect's own", "place_Å": "0.15 0.50 -0.13", "from_the_nearest_atom_with_the_most_spin_Å": 1.08, "neighbours": "1 C at 1.08 Å", "spin_on_each_atom": {"HSE06": 0.068, "DD-PBE0": 0.068, "r²SCAN": 0.064, "PBEsol": 0.068}, "spin_in_its_sphere_in_HSE06": {"s": -0.013, "p": 0.006}, "isotropic_a_MHz": {"HSE06": -55.3, "DD-PBE0": -59.3, "r²SCAN": -57.6, "PBEsol": -46.2}, "axial_b_MHz": {"HSE06": -17.9, "DD-PBE0": -18.2, "r²SCAN": -18.4, "PBEsol": -17.1}, "principal_values_in_HSE06_MHz": [-91.1, -53.9, -20.9]}, {"nucleus": "²⁹Si", "count": 2, "place_Å": "-1.74 -0.98 -0.56", "from_the_nearest_atom_with_the_most_spin_Å": 1.8, "neighbours": "3 O at 1.61 to 1.62 Å and 1 C at 1.80 Å", "spin_on_each_atom": {"HSE06": 0.02, "DD-PBE0": 0.019, "r²SCAN": 0.016, "PBEsol": 0.021}, "spin_in_its_sphere_in_HSE06": {"s": -0.005, "p": -0.004, "d": 0.009}, "isotropic_a_MHz": {"HSE06": 50.0, "DD-PBE0": 54.2, "r²SCAN": 52.0, "PBEsol": 43.7}, "axial_b_MHz": {"HSE06": -1.88, "DD-PBE0": -1.94, "r²SCAN": -1.86, "PBEsol": -1.77}, "principal_values_in_HSE06_MHz": [52.9, 50.8, 46.2], "axis_of_b_in_HSE06": "-0.28 0.48 0.83"}, {"nucleus": "¹⁷O", "count": 1, "place_Å": "1.04 -0.25 2.61", "from_the_nearest_atom_with_the_most_spin_Å": 2.75, "neighbours": "2 Si at 1.60 to 1.62 Å", "spin_on_each_atom": {"HSE06": 0.019, "DD-PBE0": 0.017, "r²SCAN": 0.021, "PBEsol": 0.025}, "spin_in_its_sphere_in_HSE06": {"s": 0.001, "p": 0.014}, "isotropic_a_MHz": {"HSE06": -10.9, "DD-PBE0": -11.2, "r²SCAN": -12.3, "PBEsol": -10.3}, "core's_part_of_a_in_HSE06_MHz": 2.21, "axial_b_MHz": {"HSE06": -3.19, "DD-PBE0": -2.91, "r²SCAN": -3.7, "PBEsol": -3.92}, "principal_values_in_HSE06_MHz": [-17.3, -7.81, -7.67], "axis_of_b_in_HSE06": "0.74 -0.19 0.64", "quadrupole_coupling_eQVzz/h_MHz": {"HSE06": -5.04, "DD-PBE0": -5.14, "r²SCAN": -4.79, "PBEsol": -4.73}, "η_in_HSE06": 0.24}, {"nucleus": "¹⁷O", "count": 1, "place_Å": "-2.70 -1.55 0.62", "from_the_nearest_atom_with_the_most_spin_Å": 2.8, "neighbours": "2 Si at 1.61 to 1.62 Å", "spin_on_each_atom": {"HSE06": 0.016, "DD-PBE0": 0.015, "r²SCAN": 0.018, "PBEsol": 0.021}, "spin_in_its_sphere_in_HSE06": {"s": 0.001, "p": 0.011}, "isotropic_a_MHz": {"HSE06": -6.6, "DD-PBE0": -6.8, "r²SCAN": -7.42, "PBEsol": -6.02}, "core's_part_of_a_in_HSE06_MHz": 1.91, "axial_b_MHz": {"HSE06": -2.69, "DD-PBE0": -2.47, "r²SCAN": -3.12, "PBEsol": -3.24}, "principal_values_in_HSE06_MHz": [-12.0, -3.99, -3.83], "axis_of_b_in_HSE06": "0.72 0.63 0.28", "quadrupole_coupling_eQVzz/h_MHz": {"HSE06": -5.06, "DD-PBE0": -5.16, "r²SCAN": -4.81, "PBEsol": -4.76}, "η_in_HSE06": 0.24}, {"nucleus": "¹⁷O", "count": 1, "place_Å": "2.38 -1.53 0.71", "from_the_nearest_atom_with_the_most_spin_Å": 2.79, "neighbours": "2 Si at 1.61 to 1.62 Å", "spin_on_each_atom": {"HSE06": 0.02, "DD-PBE0": 0.018, "r²SCAN": 0.022, "PBEsol": 0.025}, "spin_in_its_sphere_in_HSE06": {"s": 0.001, "p": 0.015}, "isotropic_a_MHz": {"HSE06": -3.28, "DD-PBE0": -3.94, "r²SCAN": -3.91, "PBEsol": -2.04}, "core's_part_of_a_in_HSE06_MHz": 2.65, "axial_b_MHz": {"HSE06": -3.53, "DD-PBE0": -3.24, "r²SCAN": -4.05, "PBEsol": -4.22}, "principal_values_in_HSE06_MHz": [-10.4, 0.27, 0.23], "axis_of_b_in_HSE06": "0.80 -0.15 0.58", "quadrupole_coupling_eQVzz/h_MHz": {"HSE06": -5.08, "DD-PBE0": -5.18, "r²SCAN": -4.83, "PBEsol": -4.78}, "η_in_HSE06": 0.25}, {"nucleus": "¹⁷O", "count": 1, "place_Å": "-1.62 -2.11 -1.71", "from_the_nearest_atom_with_the_most_spin_Å": 2.85, "neighbours": "2 Si at 1.61 to 1.62 Å", "spin_on_each_atom": {"HSE06": 0.02, "DD-PBE0": 0.018, "r²SCAN": 0.022, "PBEsol": 0.025}, "spin_in_its_sphere_in_HSE06": {"p": 0.015}, "isotropic_a_MHz": {"HSE06": -2.85, "DD-PBE0": -3.52, "r²SCAN": -3.5, "PBEsol": -1.65}, "core's_part_of_a_in_HSE06_MHz": 2.67, "axial_b_MHz": {"HSE06": -3.53, "DD-PBE0": -3.24, "r²SCAN": -4.05, "PBEsol": -4.24}, "principal_values_in_HSE06_MHz": [-9.91, 0.7, 0.66], "axis_of_b_in_HSE06": "0.81 0.46 0.36", "quadrupole_coupling_eQVzz/h_MHz": {"HSE06": -5.19, "DD-PBE0": -5.3, "r²SCAN": -4.92, "PBEsol": -4.89}, "η_in_HSE06": 0.25}, {"nucleus": "¹⁷O", "count": 1, "place_Å": "0.93 -0.09 -2.96", "from_the_nearest_atom_with_the_most_spin_Å": 3.3, "neighbours": "2 Si at 1.61 Å", "spin_on_each_atom": {"HSE06": 0.009, "DD-PBE0": 0.009, "r²SCAN": 0.01, "PBEsol": 0.011}, "spin_in_its_sphere_in_HSE06": {"s": 0.001, "p": 0.004}, "isotropic_a_MHz": {"HSE06": -4.56, "DD-PBE0": -4.47, "r²SCAN": -5.6, "PBEsol": -4.84}, "core's_part_of_a_in_HSE06_MHz": 0.64, "axial_b_MHz": {"HSE06": -1.11, "DD-PBE0": -1.05, "r²SCAN": -1.32, "PBEsol": -1.23}, "principal_values_in_HSE06_MHz": [-6.78, -3.46, -3.43], "axis_of_b_in_HSE06": "-0.35 -0.29 0.89", "quadrupole_coupling_eQVzz/h_MHz": {"HSE06": -5.45, "DD-PBE0": -5.55, "r²SCAN": -5.21, "PBEsol": -5.18}, "η_in_HSE06": 0.21}], "agreement_between_methods": {"about": "Each is against HSE06. The overlap is 1 − Σ|s − s′|/Σ(|s| + |s′|) over all atoms, and is 1 where their spins are the same. The counts and the mean are over the shells above that have a principal value of 5 MHz or more in HSE06, and the mean is of the changes' sizes, in the principal value whose axis lies nearest to that of HSE06's largest.", "DD-PBE0": {"overlap_of_the_atoms'_spins": 0.99, "shells_with_the_same_sign_of_a": "8 of 8", "same_strongest_shell": true, "mean_change_in_the_largest_principal_value_percent": 3}, "r²SCAN": {"overlap_of_the_atoms'_spins": 0.99, "shells_with_the_same_sign_of_a": "8 of 8", "same_strongest_shell": true, "mean_change_in_the_largest_principal_value_percent": 15}, "PBEsol": {"overlap_of_the_atoms'_spins": 0.96, "shells_with_the_same_sign_of_a": "8 of 8", "same_strongest_shell": true, "mean_change_in_the_largest_principal_value_percent": 7}}, "host_crystal": {"space_group": "P3_221", "primitive_cell_Å": ["4.9192 0.0000 0.0000", "-2.4596 4.2602 0.0000", "0.0000 0.0000 5.4160"], "supercell_matrix": [[-2, 1, 0], [-2, -3, 0], [2, 1, 2]], "nearest_image_Å": 13}, "run_times": ["a rough start in PBEsol or PBEsol+U, an HSE06 relaxation, and the couplings in HSE06 and then in the three other methods, in VASP (145 atoms): 3,994 s on 16 vCPUs (AMD EPYC)."]}